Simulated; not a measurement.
{"formula": "Sc2Pd6B", "space_group": "Fm-3m", "property": "relaxed structure and formation energy", "method": {"name": "r²SCAN", "program": "dft", "known_error": "On alloys and other crystals with few anions or none in our tests, it missed measured formation enthalpies by 0.05 eV per atom and volumes by 1.5% on average. Its competing phases and elements may have used any of our builds. Put on one zero, their energies agreed within 0.13 meV per atom in nine of ten, but about one magnetic run in fifty ended in another state."}, "notes": ["A learned potential took the relaxation's first steps, and DFT finished it. No distortion of lower symmetry was looked for, except any that an order of spins or orbitals brings, so the crystal may be unstable against one.", "The hull is built from a list of measured and predicted phases of these elements, in the same method. Most of those were relaxed by a learned potential and then loosely by DFT, which in a few left the potential's cell as it was.", "In our tests the cohesive energies of 22 transition metals missed by 0.4 eV per atom on average, and a compound carries its elements' errors in proportion.", "The states at the Fermi level are averaged over about 0.1 eV.", "Our list of phases has no other structure of this formula, so none was compared."], "caution": "Some of these results are doubtful; see the notes after them.", "values": {"formation_energy_eV_per_atom": -0.803, "energy_above_hull_meV_per_atom": 0, "cohesive_energy_eV_per_atom": 5.12, "band_gap_eV": 0.0, "states_at_fermi_level_per_eV_per_atom": 1.01, "unenhanced_sommerfeld_coefficient_mJ_per_K2_per_mol_of_atoms": 2.39, "density_g_per_cm3": 9.11, "volume_Å3_per_atom": 14.98, "magnetic_order": "none", "dimensions_of_bonding": 3, "is_polar": false, "nearest_neighbours_Å": {"Pd–B": 2.09, "Sc–Pd": 2.88}, "neighbours": {"Sc": "12 Pd at 2.88 Å [cuboctahedron]", "Pd": "1 B at 2.09 Å, 8 Pd (4 at 2.80 and 4 at 2.95 Å) and 4 Sc at 2.88 Å", "B": "6 Pd at 2.09 Å [BPd₆ octahedron]"}, "lowest_mixture_of_other_formulas": [{"formula": "ScPd3", "space_group": "Pm-3m", "share_of_atoms": 0.762, "formation_energy_eV_per_atom": -0.867, "structure_is_from": "the Materials Project"}, {"formula": "Pd2B", "space_group": "Pnnm", "share_of_atoms": 0.143, "formation_energy_eV_per_atom": -0.277, "structure_is_from": "the Materials Project"}, {"formula": "ScB2", "space_group": "P6/mmm", "share_of_atoms": 0.095, "formation_energy_eV_per_atom": -0.903, "structure_is_from": "the Materials Project"}], "energy_above_that_mixture_meV_per_atom": -16}, "structure": {"cell": {"a": 8.139}, "sites": [["Sc", "8c", 0.25, 0.25, 0.25], ["Pd", "24e", 0.2567, 0, 0], ["B", "4a", 0, 0, 0]], "relaxed_in": "r²SCAN", "before_relaxation": {"source": "a calculated one from the Open Quantum Materials Database", "space_group": "Fm-3m", "cell": {"a": 8.203}, "sites": [["Sc", "8c", 0.25, 0.25, 0.25], ["Pd", "24e", 0.2566, 0, 0], ["B", "4a", 0, 0, 0]]}}, "notes_on_the_results": {"notes": ["In a separate calculation of its elastic constants at 0 K, a strain lowered the structure's energy, so it came out mechanically unstable. These values are for it undistorted.", "The formation energy is relative to hcp Sc (ferromagnetic in r²SCAN, unlike the real metal; the moments lower that metal by about 40 meV per Sc atom), fcc Pd (ferromagnetic in r²SCAN, unlike the real metal; the moments lower that metal by about 10 meV per Pd atom) and α-rhombohedral B.", "The relaxed crystal is itself among the listed phases, one from Alexandria.", "No lower state came from starting with parallel or opposed spins."]}, "run_times": {"relaxation_and_ground_state": ["The learned potential PET-MAD, first guess at the structure, which DFT may not use (9 atoms): 6 s on 4 vCPUs (AMD EPYC).", "r²SCAN single point, 16 runs: from 9 s (9 atoms, 6×6×6 k-mesh, light settings) to 36 s (18 atoms, 108 k-points, spin-polarised, light settings) on 4 vCPUs (Intel Xeon), summing to 4.6 min.", "r²SCAN relaxation (9 atoms, 7×7×7 k-mesh, 4 steps): 16 s on 4 vCPUs (Intel Xeon).", "r²SCAN single point with band energies (9 atoms, 7×7×7 k-mesh, bands at 72 k-points): 19 s on 4 vCPUs (Intel Xeon).", "Together these used 21 vCPU-minutes."]}}